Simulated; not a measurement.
{"formula": "Cr2Al", "space_group": "I4/mmm", "property": "plasma frequency and Fermi velocity", "method": {"name": "r²SCAN", "program": "The DFT code and BoltzTraP2 26.3.1", "known_error": "In our tests on 28 metals, its plasma frequencies missed the measured ones by 13% in the median and were mostly too high, most of all in the magnets Fe and FeSn, at 1.7 and 2.6 times the measured."}, "notes": ["BoltzTraP2 interpolated the bands from 1496 irreducible k-points. The sums over the Fermi surface are at 300 K, without spin–orbit coupling. The plasma frequency is Drude's, unscreened. All electrons are taken to have one mean free path λ, which isn't calculated. Correlations that make electrons heavier are left out.", "These are the figures of the magnetic order that is given, and can change much with that order.", "The remaining notes are on the crystal's structure and ground state.", "r²SCAN puts the magnetic metals Cr, Fe and Co too low in energy beside many of their compounds, so one that has been made can seem unstable, most of all where that element is among its competing phases.", "r²SCAN can give a metal moments that are too large, or that the real one lacks, and can choose the wrong order."], "caution": "Some of these results are doubtful; see the notes after them.", "structure": {"cell": {"a": 3.01, "c": 8.852}, "sites": [["Cr", "4e", 0, 0, 0.3253], ["Al", "2a", 0, 0, 0]], "relaxed_in": "r²SCAN", "starting_structure": "a calculated one from the Materials Project"}, "values": {"plasma_frequency_eV": 1.03, "rms_fermi_velocity_1e5_m_per_s": 2.57, "resistivity_times_mean_free_path_1e-16_ohm_m2": 136, "lowest_plasma_frequency_eV": 0.74, "highest_plasma_frequency_eV": 1.15, "resistivity_times_mean_free_path_along_best_axis_1e-16_ohm_m2": 114, "resistivity_times_mean_free_path_along_worst_axis_1e-16_ohm_m2": 221}, "ground_state": {"method": "r²SCAN", "program": "dft", "energy_above_hull_meV_per_atom": 15, "magnetic_order": "antiferromagnetic"}, "notes_on_the_results": {"notes": ["The plasma frequency is 1.15 eV in the ab plane and 0.74 along c, with a root mean square of 1.03.", "The resistivity times λ is 114 × 10⁻¹⁶ Ω m² in the ab plane and 221 along c, with a harmonic mean of 136.", "In this method it has few carriers, whose number rests on a slight overlap of the bands, so these figures are only rough."]}, "run_times": {"this_property": ["r²SCAN single point with band energies (6 atoms, 1,024 k-points, bands at 105 k-points, spin-polarised): 24 s on 4 vCPUs (Intel Xeon).", "r²SCAN single point with band energies, 7 runs (6 atoms, 1,024 k-points, spin-polarised): from 6 s (bands at 320 k-points) to 26 s (bands at 748 k-points) on 16 vCPUs, summing to 1.7 min.", "BoltzTraP2, band interpolation and Boltzmann transport, 4 runs (6 atoms, 12 bands): from 6 s (234 irreducible k-points) to 20 s (1,496 irreducible k-points) on 4 vCPUs (Intel Xeon), summing to 40 s.", "Together these used 31 vCPU-minutes."]}}